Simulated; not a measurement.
{"property": "XPS core-level shifts at a defect", "host": "bixbyite Y₂O₃", "formula": "Y2O3", "space_group": "Ia-3", "defect": "Al on a site of Y next to Hf on a site of Y", "symbol": "Al_Y–Hf_Y(-1)", "charge": -1, "series": ["Core-level shifts of Al in bixbyite Y₂O₃", "Core-level shifts of Hf in bixbyite Y₂O₃", "Core-level shifts of the host's atoms around a guest on a site of Y next to Hf on a site of Y in bixbyite Y₂O₃"], "method": "Every value is calculated by DFT, and not measured, in the plane-wave PAW program VASP 6.6.1. The cell has 160 sites, on a lattice from r²SCAN in our DFT code, with one mean-value k-point, a cutoff of 410 eV and the PAW files Al_GW, Hf_sv_GW, O and Y_sv. The start is the lowest state of this charge in an earlier search of many sites, shapes and spins, in r²SCAN and HSE06. Its relaxation is in the meta-GGA r²SCAN, as a closed shell. That state's bonds, charges and core levels are used to choose at most three atoms, within 5.5 Å of the defect. On that structure, r²SCAN, the screened hybrid HSE06 and the GGA PBEsol give each one's binding energy as the difference of two total energies (ΔSCF), without and with a whole core hole. Its electron leaves the cell, the valence electrons relax, and the atoms and the other core electrons are held. The hole has no spin, and there is no spin–orbit coupling. Such an energy holds a constant of the PAW file, so only its shift is given, from a reference in the same supercell. Our own code aligns each cell with the perfect one by its far atoms' core levels, and takes out the potential of a charged defect's images, as Kumagai and Oba's point charges (Phys. Rev. B 89, 195205) in the crystal's calculated static permittivity. Bader charges are from critic2, with the smooth valence density summed in the whole density's basins, so they can differ from all-electron ones. The warm-ups start from neutral atoms' density, which in a charged cell draws a harmless warning from VASP's mixer (BRMIX).", "definitions": "A positive shift is to a higher binding energy. It's that between two peaks of one sample, with one Fermi level, in the limit of few defects. A defect that moves the Fermi level also moves all the peaks together, which isn't counted. A charged defect's own potential is counted, with no screening by free carriers or by a nearby defect of the other sign. The initial-state part is from the Kohn–Sham core level in the ground state, and the screening part is the rest, which is negative where the electrons screen the hole better than at the reference. The final state is the one that an SCF with a closed shell reached, and there are no satellites, widths or intensities. Few atoms lie beside a dilute defect, so a shift doesn't show that its peak could be seen. A small v is a vacancy.", "lab_check": "This method missed its lab check, whose mark was a mean miss of 25%. On 36 shifts of a host's atom with one or two known bonds changed, r²SCAN's mean miss was 0.63 eV, or 56% of the measured shifts' mean size (59% in HSE06 and 52% in PBEsol). Of the 34 that were measured at 0.3 eV or more, it gave 33 the right sign and 1 almost no shift, but it gave the smaller shift of Si–H in silicon the wrong sign. All are lines of O, C, Si, Ge or As, so no metal's line was checked, and none was measured at a lone defect in a bulk crystal. They are of the same bond at a surface, at an interface or in a film, where its strain, screening and charge differ. Our shift was too large in 13 of the 14 where our defect was charged (mostly O–H), and too small in 15 of the 22 where it was neutral. On 6 shifts between two forms of a guest, mostly in heavily doped or implanted samples, r²SCAN's mean miss was 2.55 eV (89%), with every sign right. Most of that miss is from two shifts in SiO₂ between forms of opposite charge, which it made about 2.5 times too large.", "known_error": "In our tests in r²SCAN, a cell about twice as large moved 35 shifts at 16 charged defects by a mean 0.02 eV (1.5% of their mean size) and at most 0.08, and 12 shifts at 6 neutral ones by a mean 0.04 eV (6%) and at most 0.15, at a deep defect in silicon. A cutoff of 600 eV with harder PAW files for the light elements moved 20 shifts by a mean 0.01 eV (0.7%). Like atoms' core levels in the perfect cells differ by up to 0.04 eV, and mostly by under 0.01, so a shift of under 0.1 eV means little. Searching 61 defects again, with three times the random moves, found a lower state at 7 of their 183 stable charges (4%).", "notes": ["In our tests on a few gas molecules, the frozen core of this PAW file for Al put two Al 2p shifts a mean 0.15 eV (12%) off all-electron ΔSCF's in PySCF.", "In our tests on a few gas molecules, this PAW file for Hf, with its frozen core, made Hf 4f shifts from the HfO₂ molecule's line about 0.3 eV (19%) larger than all-electron ΔSCF's in PySCF."], "lines": [{"line": "Al 2p", "atom": "Al1", "which": "the defect's own Al", "neighbours_in_r²SCAN": "2 O at 1.77 to 1.79 Å", "Bader_charge_in_r²SCAN_e": 1.15, "against": "the line of Al_Y(0) in the same crystal", "shift_eV": {"r²SCAN": -1.39, "HSE06": -1.28, "PBEsol": -1.14}, "agreement_between_methods": "The three methods agree on the sign. They span 0.25 eV, or 20% of their mean size.", "parts_in_r²SCAN_eV": {"initial_state": -0.86, "screening": -0.53}, "alignment_and_images_included_in_r²SCAN_eV": -0.19, "reference_sites_in_r²SCAN": [{"neighbours": "4 O at 1.85 to 1.89 Å", "Bader_charge_e": 2.48}]}, {"line": "Hf 4f", "atom": "Hf2", "which": "the defect's own Hf", "neighbours_in_r²SCAN": "6 O at 1.97 to 2.21 Å", "Bader_charge_in_r²SCAN_e": 2.59, "against": "the line of Hf_Y(+1) in the same crystal", "shift_eV": {"r²SCAN": -1.08, "HSE06": -1.09, "PBEsol": -1.04}, "agreement_between_methods": "The three methods agree on the sign. They span 0.05 eV, or 5% of their mean size.", "parts_in_r²SCAN_eV": {"initial_state": -1.01, "screening": -0.07}, "alignment_and_images_included_in_r²SCAN_eV": -0.47, "reference_sites_in_r²SCAN": [{"neighbours": "6 O at 2.09 to 2.19 Å", "Bader_charge_e": 2.6}]}, {"line": "O 1s", "atom": "O5", "which": "the O whose bonds the defect changes most, or one of several such, which is on or near a site of its own, 2.0 Å from the nearest part of the defect", "neighbours_in_r²SCAN": "1 Hf at 1.97 Å and 2 Y at 2.20 to 2.29 Å", "Bader_charge_in_r²SCAN_e": -1.38, "against": "the line of O in the perfect crystal", "shift_eV": {"r²SCAN": -0.73, "HSE06": -0.75, "PBEsol": -0.67}, "agreement_between_methods": "The three methods agree on the sign. They span 0.08 eV, or 11% of their mean size.", "parts_in_r²SCAN_eV": {"initial_state": -0.58, "screening": -0.15}, "alignment_and_images_included_in_r²SCAN_eV": -0.21, "reference_sites_in_r²SCAN": [{"neighbours": "4 Y at 2.25 to 2.33 Å", "Bader_charge_e": -1.47}]}], "structure_in_r²SCAN": {"shape": "One Al lies between the sites, with 2 O at 1.77 to 1.79 Å. One Hf lies on a 6-fold site of Y, with 6 O at 1.97 to 2.21 Å. A 6-fold site of Y is empty, 1.13 Å from the Al and 3.56 Å from the Hf. Those two atoms are 4.06 Å apart. The empty site of Y is of kind 2 of 2, which has 6 O at 2.25 to 2.33 Å in the perfect crystal. The site of Y that holds Hf is of kind 1 of 2, which has 6 O at 2.28 Å in the perfect crystal.", "largest_force_eV_per_Å": 0.03, "triplet_above_the_closed_shell_at_this_structure_and_k_point_eV": 1.67, "nearest_and_most_shifted_atoms": {"columns": "atom, x, y and z (Å from the defect's middle), Bader charge (e), and initial-state shift (eV; Al 2p, Hf 4f, O 1s and Y 3d) from its own site in the perfect crystal, or for one of the defect's own atoms from its reference", "rows": ["Al1 1.410 0.360 -0.650 +1.15 -0.86", "Hf2 -1.886 -0.188 1.656 +2.59 -1.01", "O3 2.116 0.731 -2.226 -1.59 -0.01", "O4 2.009 -1.195 -0.004 -1.60 +0.18", "O5 -0.732 1.318 1.136 -1.38 -0.58", "O6 -1.066 -1.631 0.449 -1.41 -0.31", "O7 -3.216 0.702 0.263 -1.44 +0.01", "O8 -0.540 -1.100 3.091 -1.45 +0.02", "O9 -3.301 -1.508 2.658 -1.45 -0.01", "O10 -2.880 1.228 3.030 -1.45 -0.14", "O11 -0.854 1.422 -2.324 -1.45 -0.65", "O12 -0.500 -1.695 -2.813 -1.43 -0.97", "Y13 3.477 2.501 -1.302 +2.16 -0.15", "Y14 3.460 -0.094 1.642 +2.17 -0.08", "Y15 0.899 2.736 1.570 +2.16 -0.36", "Y16 0.740 -2.407 1.572 +2.21 +0.05", "Y17 -1.798 -0.165 -3.602 +2.20 -0.57", "O18 2.532 3.764 0.257 -1.46 -0.41", "Y19 0.801 -3.169 -3.665 +2.19 -0.42", "O20 -0.789 3.659 3.041 -1.46 -0.43"]}, "references": {"Al_Y(0)": "One Al lies on a 6-fold site of Y, with 4 O at 1.85 to 1.89 Å. The site of Y that holds Al is of kind 2 of 2, which has 6 O at 2.25 to 2.33 Å in the perfect crystal.", "Hf_Y(+1)": "One Hf lies on a 6-fold site of Y, with 6 O at 2.09 to 2.19 Å. The site of Y that holds Hf is of kind 2 of 2, which has 6 O at 2.25 to 2.33 Å in the perfect crystal."}, "primitive_cell_Å": ["5.3045 5.3045 5.3045", "5.3045 -5.3045 -5.3045", "-5.3045 5.3045 -5.3045"], "supercell_matrix": [[-1, 1, 0], [0, -1, 1], [1, 2, 1]], "nearest_image_Å": 15}, "run_times": ["r²SCAN relaxation in VASP, with core levels and a triplet's single point, 3 runs (160 atoms): 1,135 to 2,427 s each on 16 vCPUs (AMD EPYC, Intel Xeon).", "r²SCAN relaxation of the perfect cell in VASP, with core levels and Bader charges (160 atoms): 566 s on 16 vCPUs (AMD EPYC).", "r²SCAN single point in VASP, and its Bader charges in critic2, 4 runs (160 atoms): 401 to 779 s each on 16 vCPUs (AMD EPYC).", "r²SCAN single points without a core hole and with each, in VASP, from a semilocal warm-up, 4 runs (160 atoms): 532 to 1,459 s each on 16 vCPUs (AMD EPYC, Intel Xeon).", "HSE06 single point without a core hole, in VASP, from a semilocal warm-up, 4 runs (160 atoms): 3,690 to 4,765 s each on 16 vCPUs (AMD EPYC, Intel Xeon).", "HSE06 single point with a core hole, in VASP, from a semilocal warm-up, 6 runs (160 atoms): 2,608 to 4,084 s each on 16 vCPUs (AMD EPYC, Intel Xeon).", "PBEsol single points without a core hole and with each, in VASP, from a semilocal warm-up, 4 runs (160 atoms): 437 to 1,182 s each on 16 vCPUs (AMD EPYC, Intel Xeon).", "PBEsol single point without a core hole, in VASP, from a semilocal warm-up (160 atoms): 256 s on 16 vCPUs (AMD EPYC)."]}